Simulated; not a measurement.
{"material": "α-In₂Se₃ (fourfold side up) on α-In₂Se₃ (fourfold side down), antiparallel, under a vertical pressure of 4 GPa", "series": ["α-In₂Se₃ (fourfold side up) on α-In₂Se₃ (fourfold side down), antiparallel: the vertical pressure changes"], "method": "Plane-wave PAW DFT in VASP, with static nuclei and a dipole correction, for a free-standing stack. It's relaxed in r²SCAN+rVV10 at 380 eV and 9×9 k-points, and again in each of rev-vdW-DF2, optB86b-vdW and LDA, on that method's own lattice. The lattice is the lone layer's. HSE06-D3(BJ) gives single points on the r²SCAN+rVV10 structures, at 350 eV and 6×6 k-points. Levels are generalised Kohn–Sham ones, on the mesh and the lines of symmetry, or for HSE06 on its mesh and at the main method's edges and valleys. Spin–orbit coupling is left out unless it's named, and starts with spin were tried in r²SCAN+rVV10. Each layer's type of structure is assumed, and it may never have been made in that form. The whole upper layer is shifted along the cell's long diagonal, and at each shift only its mean place in the plane is held. Each stacking keeps its symmetry, which in the hollows is threefold. Barriers and stresses are read from a Fourier series through those energies and slopes. The pressure is a constant force on the outermost atoms, whose work the energies include. Real bilayers switch by moving their walls, so the barrier gives no coercive field. Where a gap is closed, or so small that the smearing lets charge cross it, those k-points are too few. So unless a doubt says otherwise, the levels there, and any step and moved electrons, are from single points with 30×30 k-points and a smearing of 0.01 eV. Two hollows whose steps are subtracted share those settings. A stacking's energy is also from those points if both it and the first hollow have one. The structures, modes, binding energies, sliding curves and barriers keep the usual settings. The FFT grids are set by hand, so that compared runs share them, and VASP warns wherever one is under its accurate size.", "definitions": "In the eclipsed stacking the facing anions lie over each other, and the hollow ones are a third and two thirds of the cell's long diagonal from it. A stacking's letters are its planes' sites from the bottom, with capitals for the anions and a space between layers. Two layers are parallel if the sites run the same way from the first plane of each to its second. The binding energy is against the layers alone on the same lattice, per area of one interface, and a spacing is between the facing planes of atoms. The potential's step is the electrostatic potential in the vacuum above less that below, and so is positive where the dipole points up. An electron's vacuum level is that much higher below than above. The polarisation is the dipole per area, which is ε₀ times the step. The moved electrons are those that cross the middle of a gap as the layers are put together.", "known_errors": ["Against measurements, r²SCAN+rVV10's mean absolute error, as a share of their mean, is 16% for the steps of BN's and four dichalcogenides' parallel stacks of 2 to 6 layers (chiefly Wang et al., arXiv:2108.07659, and Cao et al., arXiv:2407.20303; 14 values, mostly too low; 18% in changes between like cases, with 13 of 16 the right way; mark met); 2.8% for a BN bilayer's steps up to 1.7 GPa (arXiv:2609.30491; 5 values, mostly too high; 13% in changes between like cases, with 10 of 10 the right way; mark met); 6% for the splittings at K between the layers of WSe₂ (2 values; 36% in changes between like cases, with 1 of 1 the right way; mark met); 7% for bilayers' shear modes (10 values, mostly too low; 29% in changes between like cases, with 4 of 4 the right way; mark met); 6% for their breathing modes (7 values, mostly too low; 48% in changes between like cases, with 5 of 5 the right way; mark met); 51% for a shear wall's width in WS₂ (Weston et al., arXiv:1911.12664, who don't define it; 1 value, too high; mark missed); 0.3% for hexagonal layers' lattice constants, against their bulk crystals' (11 values, mostly too high; 2.2% in changes between like cases, with 53 of 53 the right way; mark met); 1.6% for the distances between layers' middles, against their bulk crystals' (13 values, mostly too high; 3.4% in changes between like cases, with 67 of 67 the right way; mark met). The marks are our own, and were set beforehand.", "Barriers and binding energies weren't checked against measurements. In an early sample of these bilayers, the bridge's energy differs from the RPA's by 6% (40 cases, and 30% at worst) in r²SCAN+rVV10, and by 77% (40 cases, mostly above, and 124% at worst) in HSE06-D3(BJ). Neither the RPA nor HSE06-D3(BJ) has its own spacings, on which that energy depends steeply.", "The LDA has no long-range dispersion. Its binding energies in an early sample of bilayers differ from r²SCAN+rVV10's by 34% (144 cases, mostly below, and 50% at worst).", "In an early sample, Quantum ESPRESSO differs from VASP by 7% (47 cases, mostly below, and at worst −9.9 against +1.9 mV) in the step, and 11% (56 cases, mostly below, and 18% at worst) in the bridge's energy. Each such percentage is the sum of the differences' sizes over the sum of the values'. A later case can differ by more than the sample's worst.", "A Janus layer's own step differs between the codes through Quantum ESPRESSO's potentials, which were made for PBE. In one MoSSe layer its step is 11% under VASP's with PseudoDojo's and 5% over with SG15's, while harder potentials move VASP's by under 2%.", "Band edges and gaps weren't checked against measurements. These methods' gaps, HSE06's included, are usually under a free layer's quasiparticle gap.", "Sliding needn't be the easiest way out of a hollow, since a layer of this type can also change into its β form. "], "doubts": ["Some of these results are doubtful; see the notes after them."], "layers_from_the_bottom": [{"layer": "α-In₂Se₃ (fourfold side down)", "structure": "of α-In₂Se₃'s type", "r²SCAN+rVV10": {"own_lattice_constant_A": 4.028, "strain_percent": 0.0, "size_of_its_own_step_V": 1.364}}, {"layer": "α-In₂Se₃ (fourfold side up)", "structure": "of α-In₂Se₃'s type", "r²SCAN+rVV10": {"own_lattice_constant_A": 4.028, "strain_percent": 0.0, "size_of_its_own_step_V": 1.364}}], "symmetry": "The two hollow stackings are each other's mirror images, with the same energy and opposite dipoles. So only the first is listed, and the bridge and the eclipsed stacking have no vertical dipole.", "lattice_constant_A": {"r²SCAN+rVV10": 4.028, "LDA": 3.982}, "stackings": {"first hollow": {"sites": "AbBcA BaCcB", "spacing_A": {"r²SCAN+rVV10": 2.608, "LDA": 2.41}, "potential's_step_mV": {"r²SCAN+rVV10": 46.9, "LDA": 73.2, "HSE06-D3(BJ)": 40.1}, "upward_force_left_on_the_upper_layer_eV_per_A_per_cell": {"HSE06-D3(BJ)": -0.18}, "electrons_moved_up_1e12_per_cm2": {"r²SCAN+rVV10": [-1.99]}, "rise_of_the_mean_potential_at_the_atoms_between_the_layers_mV": {"r²SCAN+rVV10": 45.8, "LDA": 73.3, "HSE06": 37.0}, "shear_mode_of_rigid_layers_per_cm": {"r²SCAN+rVV10": 21.3, "LDA": 22.7}, "breathing_mode_of_rigid_layers_per_cm": {"r²SCAN+rVV10": 37.2, "LDA": 40.1}, "gap_eV": {"r²SCAN+rVV10": 0.731, "LDA": 0.186, "HSE06": 1.069}, "valence_and_conduction_edges_against_the_vacuum_above_eV": {"r²SCAN+rVV10": [-4.964, -4.233], "LDA": [-4.783, -4.597], "HSE06": [-5.163, -4.094]}, "their_places": {"r²SCAN+rVV10": ["0.42 of the way from Γ to K, with 51% and 49% on the layers from the bottom", "Γ, with 48% and 52% on the layers from the bottom"], "HSE06": ["0.42 of the way from Γ to K, with 51% and 49% on the layers from the bottom", "Γ, with 48% and 52% on the layers from the bottom"]}}, "bridge": {"sites": "midway between the hollows", "energy_over_the_first_hollow_meV_per_cell": {"r²SCAN+rVV10": 65.67, "HSE06-D3(BJ)": 79.19}, "spacing_A": {"r²SCAN+rVV10": 2.718}, "upward_force_left_on_the_upper_layer_eV_per_A_per_cell": {"HSE06-D3(BJ)": -0.163}}, "eclipsed": {"sites": "AbBcA AcBbA", "energy_over_the_first_hollow_meV_per_cell": {"r²SCAN+rVV10": 373.02, "LDA": 394.35, "HSE06-D3(BJ)": 447.77}, "spacing_A": {"r²SCAN+rVV10": 3.38, "LDA": 3.255}, "upward_force_left_on_the_upper_layer_eV_per_A_per_cell": {"HSE06-D3(BJ)": -0.139}}}, "sliding_between_the_hollows": {"change_in_the_step_from_the_first_to_the_second_mV": {"r²SCAN+rVV10": -93.7, "LDA": -146.3, "HSE06-D3(BJ)": -80.2}, "half_the_change_in_polarisation_pC_per_m": {"r²SCAN+rVV10": 0.415, "LDA": 0.648, "HSE06-D3(BJ)": 0.355}, "methods_agree_on_that_change's_sign": "yes"}, "r²SCAN+rVV10_along_the_long_diagonal": {"shift_from_the_eclipsed_stacking_A": [0.0, 2.325, 3.488], "energy_meV_per_cell": [373.02, 0.0, 65.67], "spacing_A": [3.38, 2.608, 2.718], "potential's_step_mV": [0.0, 46.9, 0.0]}, "r²SCAN+rVV10_structure_in_the_first_hollow": {"cell_A": [[3.4881, -2.0138, 0.0], [3.4881, 2.0138, 0.0], [0.0, 0.0, 31.0]], "fractional_positions": {"Se": "0.0000 0.0000 0.2452; 0.3333 0.3333 0.3638; 0.0000 0.0000 0.4579; 0.3333 0.3333 0.5420; 0.6667 0.6667 0.6362; 0.3333 0.3333 0.7548", "In": "0.3333 0.3333 0.2838; 0.6667 0.6667 0.4165; 0.0000 0.0000 0.5836; 0.6667 0.6667 0.7163"}}, "notes_on_the_results": {"doubts": ["A layer's own planes slip into another stacking at these shifts from the eclipsed one, with these energies a cell over the first hollow: in r²SCAN+rVV10 at 1.2 Å (−117 meV) and 2.9 Å (−236 meV); in rev-vdW-DF2 at 1.2 Å (−146 meV), 2.9 Å (−307 meV) and 3.5 Å (−284 meV); in optB86b-vdW at 1.2 Å (−162 meV), 2.9 Å (−338 meV) and 3.5 Å (−315 meV); in LDA at 1.1 Å (−157 meV), 2.9 Å (−346 meV) and 3.4 Å (−325 meV). Holding its mean place shears it, which can set that off. Those points are left out below, and where one lies between the hollows no barrier, stress or wall is given. In the hollows the layers may keep their form only by symmetry."]}, "run_times": ["r²SCAN+rVV10 relaxation in VASP, 3 runs (5 atoms): 115 to 255 s each on 8 vCPUs (AMD EPYC, Intel Xeon).", "r²SCAN+rVV10 relaxation in VASP, 17 runs (5 to 10 atoms): 299 to 2,740 s each on 16 vCPUs (AMD EPYC, Intel Xeon).", "r²SCAN+rVV10 single point and bands in VASP (10 atoms): 549 s on 16 vCPUs (Intel Xeon).", "r²SCAN+rVV10 single points in VASP (10 atoms): 615 s on 16 vCPUs (AMD EPYC).", "rev-vdW-DF2 relaxation in VASP, 6 runs (5 to 10 atoms): 88 to 383 s each on 8 vCPUs (AMD EPYC, Intel Xeon).", "rev-vdW-DF2 relaxation in VASP, 6 runs (10 atoms): 1,105 to 1,872 s each on 16 vCPUs (AMD EPYC).", "rev-vdW-DF2 single point and bands in VASP (10 atoms): 201 s on 16 vCPUs (AMD EPYC).", "rev-vdW-DF2 single point and bands with spin–orbit coupling in VASP, 2 runs (10 atoms): 472 to 1,316 s each on 32 vCPUs (AMD EPYC).", "rev-vdW-DF2 single point and bands in VASP (10 atoms): 224 s on 32 vCPUs (AMD EPYC).", "rev-vdW-DF2 single points in VASP (10 atoms): 460 s on 8 vCPUs (AMD EPYC).", "optB86b-vdW relaxation in VASP, 6 runs (5 to 10 atoms): 81 to 768 s each on 8 vCPUs (AMD EPYC).", "optB86b-vdW relaxation in VASP, 5 runs (10 atoms): 160 to 1,899 s each on 16 vCPUs (AMD EPYC).", "optB86b-vdW single point and bands in VASP (10 atoms): 110 s on 16 vCPUs (AMD EPYC).", "optB86b-vdW single points in VASP (10 atoms): 480 s on 8 vCPUs (AMD EPYC).", "LDA relaxation in VASP, 6 runs (5 to 10 atoms): 32 to 389 s each on 8 vCPUs (AMD EPYC).", "LDA relaxation in VASP, 6 runs (10 atoms): 833 to 1,898 s each on 16 vCPUs (AMD EPYC).", "LDA single point and bands in VASP (10 atoms): 88 s on 16 vCPUs (Intel Xeon).", "LDA single point and bands in VASP (10 atoms): 226 s on 32 vCPUs (Intel Xeon).", "LDA single points in VASP (10 atoms): 432 s on 8 vCPUs (AMD EPYC).", "HSE06-D3(BJ) single point in VASP, 3 runs (10 atoms): 719 to 1,908 s each on 32 vCPUs (AMD EPYC).", "r²SCAN+rVV10 single points with spin in VASP (10 atoms): 773 s on 16 vCPUs (AMD EPYC).", "r²SCAN+rVV10 single points of the layers, together and alone, in VASP (10 atoms): 260 s on 16 vCPUs (AMD EPYC)."]}